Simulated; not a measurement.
{"formula": "BiNiO3", "space_group": "P-1", "property": "surface energy and band edges", "of": {"face": "(0 1 0)", "terminations": ["O, with O at 0.33 Å and O at 0.86 Å beneath it as cut", "O, with O at 0.12 Å and Bi at 0.72 Å beneath it as cut"]}, "method": {"name": "r²SCAN+U (U = 2.4 eV on Ni) on a slab", "program": "dft"}, "notes": ["The slab's two sides differ, so its energy and stress are their means, and any pair of numbers is in the order of the terminations.", "With a U, the d or f electrons at a face may have several states, and no other was sought.", "The slab is bare and stoichiometric. A learned potential (PET-OMat) chose its cut.", "The values leave out spin–orbit coupling.", "The remaining notes are on the crystal's structure and ground state.", "The measured crystal that matches it was made under high pressure, and may be only metastable at normal pressure.", "In our tests on oxides of divalent Mn or Ni, the gap in r²SCAN with a U was mostly too narrow, by up to 1.8 eV.", "r²SCAN+U can choose the wrong magnetic order, or give one to a crystal that really has none."], "caution": "Some of these results are doubtful; see the notes after them.", "structure": {"cell": {"a": 5.403, "b": 5.666, "c": 7.735, "alpha": 87.88, "beta": 90.05, "gamma": 88.28}, "sites": [["Bi", "2i", 0.0087, 0.445, 0.2311], ["Bi", "2i", 0.4891, 0.9406, 0.2774], ["Ni", "1a", 0, 0, 0], ["Ni", "1b", 0, 0, 0.5], ["Ni", "1e", 0.5, 0.5, 0], ["Ni", "1h", 0.5, 0.5, 0.5], ["O", "2i", 0.1434, 0.965, 0.7494], ["O", "2i", 0.1658, 0.6719, 0.0306], ["O", "2i", 0.2152, 0.7302, 0.4128], ["O", "2i", 0.3169, 0.1658, 0.086], ["O", "2i", 0.3281, 0.1874, 0.4566], ["O", "2i", 0.3933, 0.422, 0.7589]], "relaxed_in": "r²SCAN+U (U = 2.4 eV on Ni)", "starting_structure": "a measured one from the Crystallography Open Database", "slab": {"atoms": 60, "thickness_A": 17.0, "surface_cell": {"a": 5.4, "b": 7.74, "gamma": 89.9}}}, "values": {"mean_surface_energy_J_per_m2": null, "ionisation_energy_eV": null, "electron_affinity_eV": null}, "ground_state": {"method": "r²SCAN+U", "program": "dft", "energy_above_hull_meV_per_atom": 26, "magnetic_order": "ferrimagnetic"}, "notes_on_the_results": {"notes": ["As cut, the slab has an electric field inside, from a polar cut or from charge that passes between its sides, and it wasn't relaxed. Another termination of this face needn't have one. Such a field tilts a slab's levels, and makes its energy depend on its thickness. So its figures are unreliable, and none is given as a value.", "The cut breaks 9.6 Bi–O (2.16 to 2.55 Å) and 9.6 Ni–O (2.03 to 2.24 Å) bonds per nm², besides 2.4 Bi–O (2.79 Å) contacts, for the two new faces together.", "The remaining notes are on the crystal's structure and ground state.", "Its opposed Ni moments are equal, as in an antiferromagnet, and it counts as ferrimagnetic only because no symmetry relates their sites."], "on_the_method": {"known_error": "None applies, since it gives no value."}}, "run_times": {"this_property": ["The learned potential PET-OMat, first guess at the structure, which DFT may not use (20 atoms): 13 s on 4 vCPUs (AMD EPYC).", "The learned potential PET-OMat, screening and relaxations of candidate slabs, 6 runs: from 71 s (at most 96 atoms, 1 face) to 5.7 min (at most 96 atoms, 14 faces) on 16 vCPUs, summing to 15 min.", "r²SCAN+U single point, 17 runs (spin-polarised): from 37 s (20 atoms, 140 k-points) to 19 min (60 atoms, 30 k-points, cell with vacuum) on 16 vCPUs, summing to 98 min.", "r²SCAN+U single point, 11 runs (spin-polarised): from 3.6 min (20 atoms, 840 k-points) to 3.9 h (120 atoms, 35 k-points, cell with vacuum) on 32 vCPUs, summing to 10 h.", "r²SCAN+U relaxation in a fixed cell, 5 runs (spin-polarised, cell with vacuum): from 9.8 min (40 atoms, 20 k-points, 7 steps) to 71 min (80 atoms, 9 k-points, 21 steps) on 16 vCPUs (AMD EPYC), summing to 3.1 h.", "r²SCAN+U relaxation in a fixed cell, 3 runs (120 atoms, 9 k-points, spin-polarised, cell with vacuum): from 32 min (7 steps) to 58 min (13 steps) on 32 vCPUs (AMD EPYC), summing to 2.1 h.", "r²SCAN+U single point with band energies, 3 runs (spin-polarised): from 32 s (20 atoms, 32 k-points, bands at 1 k-point) to 21 min (60 atoms, 30 k-points, bands at 38 k-points, cell with vacuum) on 16 vCPUs, summing to 23 min.", "r²SCAN+U single point with band energies, 3 runs (120 atoms, 12 k-points, bands at 17 k-points, spin-polarised, cell with vacuum): 12 to 19 min each on 32 vCPUs, summing to 43 min.", "HSE06 single point with band energies (20 atoms, 32 k-points, bands at 4 k-points, spin-polarised): 5.0 min on 16 vCPUs (AMD EPYC).", "HSE06 single point (40 atoms, 9 k-points, spin-polarised, cell with vacuum): 32 min on 16 vCPUs (AMD EPYC).", "HSE06 single point (80 atoms, 6 k-points, spin-polarised, cell with vacuum): 3.6 h on 32 vCPUs (AMD EPYC).", "r²SCAN+U single point, with its SCF unconverged, 2 runs (spin-polarised, cell with vacuum): 40 min (120 atoms, 12 k-points) and 51 min (60 atoms, 70 k-points) on 32 vCPUs (AMD EPYC).", "r²SCAN+U single point, out of memory (60 atoms, 70 k-points, spin-polarised, cell with vacuum): 8 s on 32 vCPUs (AMD EPYC).", "HSE06 single point, unfinished, 2 runs (80 atoms, 6 k-points, spin-polarised, cell with vacuum): 5.0 h each on 32 vCPUs (AMD EPYC).", "Together these used 1001 vCPU-hours.", "These runs were for 7 cuts of its faces together."]}}